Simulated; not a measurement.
{"formula": "Cu7Al", "space_group": "Fm-3m", "property": "core-level shift in X-ray photoemission", "of": {"line": "Al 2p", "reference": "aluminium, in space group 225"}, "method": {"name": "r²SCAN without spin–orbit coupling, with a core electron lifted to the Fermi level on one atom in a supercell of 64 atoms, and the valence electrons relaxed (ΔSCF). Our own script subtracts the reference crystal's result", "program": "VASP 6.6.1", "known_error": "In our tests on 43 lines of metals it missed the measured shifts by 0.3 eV on average, and Pd's and Pt's in intermetallics were about 0.6 too high."}, "notes": ["A positive shift is a higher binding energy than the reference's. The initial-state part is from the level's depth in the ground state, and the screening part is positive where the hole is screened less well than in the reference. Satellites, vibrations and surfaces are left out.", "The level's depth is from the crystal's own cell, and the screening part from two runs of the supercell with the same settings, with the hole and without. There the hole's atom is a species of its own, and the others may have softer PAW files.", "The reference was calculated at its measured structure."], "values": {"binding_energy_from_the_fermi_level_eV": 72.34, "binding_energy_shift_eV": -0.36, "initial_state_part_eV": -0.58, "screening_part_eV": 0.22, "counted_from": "the Fermi level", "reference_counted_from": "the Fermi level"}, "structure": {"cell": {"a": 7.222}, "sites": [["Cu", "4a", 0, 0, 0], ["Cu", "24d", 0, 0.25, 0.25], ["Al", "4b", 0.5, 0.5, 0.5]], "relaxed_in": "r²SCAN", "starting_structure": "a calculated one from the Alexandria database"}, "ground_state": {"method": "r²SCAN", "program": "our DFT code", "energy_above_hull_meV_per_atom": 9, "magnetic_order": "none"}, "run_times": {"this_property": ["VASP, r²SCAN ground state with its core levels, 2 runs: 12 s (1 atom, 23×23×23 k-mesh) and 54 s (8 atoms, 1,024 k-points) on 16 vCPUs (AMD EPYC).", "VASP, r²SCAN ΔSCF core-level binding energy from a ground state and a core-hole run, 2 runs: 77 s (27 atoms, 4×4×4 k-mesh) and 8.4 min (64 atoms, 3×3×3 k-mesh) on 16 vCPUs (AMD EPYC).", "Together these used 2.9 vCPU-hours.", "Its runs, timed or not, include those on its reference."]}}